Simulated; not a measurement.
{"step": "SiHCl3* → SiCl3* + H*", "covered_by": "Me-amd*, 3 in the cell, or 1.9 a nm²", "abbreviations": {"Me-amd": "N,N'-dimethylacetamidinate, C4H9N2"}, "face": "NiSi(111)", "about": "Part of a network of reactions for the thermal atomic layer deposition of NiSi on itself. The slab was cut from the crystal at rev-vdW-DF2's lattice (a = 5.156, b = 3.364, c = 5.600 Å), and is 8.2 Å thick, with its lowest 57% of atoms held and Ni and Si outermost. In rev-vdW-DF2 it had the lowest surface energy, by only 1 to 3%, of 39 endings of 9 low-index faces that aren't polar, each in its smallest cell, at chemical potentials midway between those of the film's equilibria with its two neighbouring solids. In rev-vdW-DF2's tests of this slab with Cl, CO and an adatom, a finer k-mesh than the energies' moved an energy of adsorption by up to 0.01 eV (0.8%), a wider cell (where the site was the same) by 0.009 eV (0.7%), and more held layers by 0.03 eV (2.3%), where the percentages are of those energies' mean size.", "method": "Plane-wave PAW DFT in our DFT code. rev-vdW-DF2 made the structures and vibrations, from starts that learned potentials proposed, and r²SCAN+rVV10, optB88-vdW and RPBE are single points on those structures. optB88-vdW is close kin to rev-vdW-DF2, so their agreement shows little. RPBE has no dispersion, so it binds large fragments too weakly, to the slab and to each other. A star marks what is adsorbed. Energies are electronic, with no zero-point energy unless they say so. PET-MAD ran with D3 dispersion. The slab is Ni56Si64, with its lowest 68 atoms held, in a cell of 1.54 nm² by 27.5 Å, with a dipole correction. Its k-mesh is 2×2 shifted for structures and 3×3 shifted for energies, which are extrapolated from a Gaussian smearing of 0.2 eV. Each energy had a search for lower electronic states. rev-vdW-DF2's also tested for a magnet, and the other methods have spin only where it found one. In a bond or a structure the slab's atoms are marked (s) and the layer's (l), and z is from the slab's highest atom under the layer alone. Atoms count as bonded within 1.22 times the sum of their covalent radii plus 0.1 Å, and hollows of different stacking aren't told apart. Wavenumbers are with the slab held still, so by the reduced mass the stretch of a bond to one of its atoms is too low, by up to about half where that atom is much the lighter. The layer is held still too, so the stretch of a heavy atom's bond to one of its light atoms can be several times too low. The layer's copies are spectators, and whatever the equation names is added to them. Every structure has that same count, which stay whole on the slab but are arranged anew, and its energy is taken against the layer alone, as its own search arranged it, which needn't be the lowest way. What is added can squeeze the spectators into the rest of a small cell, which can cost more than on a wide face at this coverage. Only a metal atom that is added, bare or in a complex, may bond to spectators, and not if one of its ligands is their like. Any other bond to one counts as another species, and so as another step. Whether such a layer would form, or last at a process's temperature, isn't tested here. Each reactant and product is at its lowest found, in a cell of its own with the whole layer. But SiHCl3* was sought by landing the free molecule, so a lower form may lie behind a barrier. A path may pass through such a form, and the values still count from the given one.", "the_layer_alone_in_rev-vdW-DF2": {"copies_by_their_bonds": {"C to 1 Si; N to 1 Si (×2)": 2, "N to 1 Si (×2)": 1}}, "search": "The learned potential PET-MAD began 18 scans and 40 guesses with the bonds half made, tried tops in 112 further arrangements of the spectators, and refined the lowest. DFT tried 3 of its lowest paths, and a lower one may exist. Moves between sites, of the spectators too, are taken to be faster than the step.", "known_errors": ["Against 15 barriers of small molecules on Ru, Rh, Ir and NiAl, derived from measurements (three are those of functionals that match molecular beams, one of them RPBE), the mean absolute error was 0.41 eV (46% of the mean size) in rev-vdW-DF2, 0.50 (55%) in r²SCAN+rVV10, 0.35 (39%) in optB88-vdW and 0.16 (18%) in RPBE. On average rev-vdW-DF2 put the 7 from the gas 0.56 eV (77%) too low, the 5 splittings on the surface 0.29 eV (31%) too low and the 3 recombinations 0.28 eV (22%) too high. In rev-vdW-DF2, 29 differences between them of over 0.2 eV (0.87 on average) were 58% off, and 86% had the right sign. So rev-vdW-DF2 missed our pass mark (0.2 eV and 25%, with differences under 50% off and 85% right in sign). RPBE met it. Trends between faces are barely tested. No measured case had a halogen, a precursor or a large ligand, or was on Mo or a silicide.", "That check is of clean faces. Among spectators only two values were checked, water's binding among O on Ru and CO's barrier to burning among O on Rh (with 0.44 of a layer, against the measured 0.5), and the mean absolute error was 0.18 eV (20% of the mean size) in rev-vdW-DF2, 0.33 (37%) in r²SCAN+rVV10, 0.18 (21%) in optB88-vdW and 0.27 (30%) in RPBE. These are too few for a pass.", "A lower arrangement may exist. A fragment that is no step's reactant has seldom had such a start.", "Of 161 random states and tops on covered faces, a search twice as long from another seed found one lower by over 0.1 eV for 29 (18%), by 1.12 eV at most, and only a higher one for 25. It found one for 1 of the 2 that had none.", "In 14 random cases with no spin in the narrower cells, VASP's r²SCAN+rVV10 gave the saddles' heights over their two ends within 0.008 eV of this program's on average (1.0% of their mean size), and 0.04 eV at worst."], "outcome": "The top is a saddle that was converged on DFT's forces, with a negative curvature along its mode. DFT relaxations from its two sides gave the structures before and after it. Those could stop at 0.05 eV/Å, so either may be a shelf and no true minimum.", "top_above_the_reactants_eV": {"covered": {"rev-vdW-DF2": 0.53, "r²SCAN+rVV10": 0.63, "optB88-vdW": 0.6, "RPBE": 0.15, "range": "0.48 eV, 101% of their mean size (0.10 eV without RPBE)"}, "clean": {"rev-vdW-DF2": 0.3, "r²SCAN+rVV10": 0.28, "optB88-vdW": 0.36, "RPBE": 0.51}}, "top_above_the_free_molecule_eV": {"covered": {"rev-vdW-DF2": -0.08, "r²SCAN+rVV10": 0.0, "optB88-vdW": -0.18, "RPBE": 0.46, "range": "0.64 eV, 356% of their mean size (0.18 eV without RPBE)", "signs": "differ, but only by RPBE's"}, "clean": {"rev-vdW-DF2": -0.11, "r²SCAN+rVV10": -0.15, "optB88-vdW": -0.13, "RPBE": 0.72}}, "rise_of_the_top_from_the_clean_face_eV": {"rev-vdW-DF2": 0.03, "r²SCAN+rVV10": 0.15, "optB88-vdW": -0.05, "RPBE": -0.26, "range": "0.41 eV, 335% of their mean size (0.20 eV without RPBE)", "signs": "differ"}, "rates": {"about": "By transition-state theory, at kT/h over the highest in free energy of the top and the two sides, with no tunnelling, diffusion or count of equivalent paths. Where two fragments meet, a constant is per site, and is to be multiplied by both coverages. The adsorbate's atoms vibrate harmonically on a rigid slab, with imaginary modes and those under 50 cm⁻¹ raised to that, which understates the entropy of what is loosely bound. They leave out the layer's own vibrations and the entropy of its arrangements. The products apart have no energy here, so no rise to them is counted.", "°C": [200, 300, 400], "forward": {"rev-vdW-DF2_zero_point_change_to_the_top_eV": -0.05, "rev-vdW-DF2_prefactor_over_the_top_at_300_°C_per_s": "8.2e+11", "log10_rate_constant_per_s": {"rev-vdW-DF2": [6.7, 7.7, 8.3], "r²SCAN+rVV10": [5.7, 6.8, 7.5], "optB88-vdW": [6.0, 7.1, 7.8], "RPBE": [10.8, 11.0, 11.2], "range": [5.1, 4.2, 3.7], "range_without_RPBE": [1.0, 0.9, 0.8]}}, "from_the_gas": {"about": "Of an ideal gas that is trapped at every collision, and then either leaves or takes this step, on 15 sites a nm². It assumes a free way to where the path begins, which may be a ready hole in the layer, so the real chance may be orders of magnitude lower.", "collisions_per_site_and_s_at_10_Pa": [6900.0, 6300.0, 5800.0], "log10_chance_per_collision_if_the_way_in_is_free": {"rev-vdW-DF2": [-3.2, -3.3, -3.2], "r²SCAN+rVV10": [-4.1, -4.0, -3.9], "optB88-vdW": [-2.2, -2.4, -2.5], "RPBE": [-9.0, -8.0, -7.3], "range": [6.8, 5.6, 4.8], "range_without_RPBE": [1.9, 1.6, 1.4]}}}, "in_rev-vdW-DF2": {"apart": {"SiHCl3*": "it lies clear of the slab", "H*": "H to 1 Si"}, "along_the_path": {"before": {"eV_against_the_top_on_the_structures_mesh": -0.19, "parting_Si2–H3_Å": 1.49, "bonded": "no bond to the slab"}, "top": {"eV_against_the_top_on_the_structures_mesh": 0.0, "parting_Si2–H3_Å": 1.55, "bonded": "H to 1 Ni"}, "after": {"eV_against_the_top_on_the_structures_mesh": -0.92, "parting_Si2–H3_Å": 2.66, "bonded": "Si to 1 Ni and 1 Si; H to 1 Ni and 1 Si"}}, "at_the_top": {"bonds_to_the_slab_Å": {"H3–Ni(s)": [1.72]}, "own_bonds_Å": {"Cl1–Si2": 2.07, "Si2–H3": 1.55, "Si2–Cl4": 2.11, "Si2–Cl5": 2.08}, "bader_charge_e": -0.25, "bader_charges_e": {"Cl1": -0.75, "Si2": 2.55, "H3": -0.55, "Cl4": -0.75, "Cl5": -0.75}, "work_function_eV": {"the_layer_alone": 3.22, "with_it": 3.1}, "wavenumbers_cm-1": "94i 23 46 56 78 98 150 169 199 373 478 514 562 987 1583", "to_the_nearest_spectators_Å": ["Cl1–H(l) 2.74", "Cl1–H(l) 2.97", "Cl5–H(l) 3.06"], "structure_Å": "Cl1 0.00 0.00 3.07; Si2 1.14 -1.69 2.72; H3 1.35 -2.56 1.46; Cl4 0.25 -3.12 4.00; Cl5 3.02 -1.25 3.51; Ni(s) 0.95 -2.03 -0.13; H(l) -0.11 2.73 3.33; H(l) -2.53 -1.55 3.09; H(l) 3.81 1.68 3.16"}}, "notes": ["Some of the clean face's values are from a cell of another width.", "In RPBE the reactant lies above the free molecule at this structure, so barriers and rates from that state mean little there."], "doubts": ["The barrier to getting through the layer from the gas has no estimate here, and may be what limits this step."], "run_times": ["a search for a fragment's layers with the learned potential PET-MAD (240 atoms): 5,788 s on 16 vCPUs (AMD EPYC).", "anneals by molecular dynamics, and relaxations with a learned potential, and not DFT (165 atoms): 123 s on one shared H100.", "relaxations with a learned potential, and not DFT (165 atoms): 2 s on one shared H100.", "rev-vdW-DF2 relaxation of a slab in our DFT code, 5 runs (165 atoms): 231 to 584 s each on 16 vCPUs (AMD EPYC).", "rev-vdW-DF2 single point on a slab in our DFT code, with a search for lower electronic states, 3 runs (165 to 170 atoms): 83 to 925 s each on 16 vCPUs (AMD EPYC, Intel Xeon).", "a search for a fragment's poses with the learned potential PET-MAD (125 atoms): 744 s on 16 vCPUs (Intel Xeon).", "a search for a step's saddles with the learned potential PET-MAD, 2 runs (125 to 170 atoms): 2,127 to 4,183 s each on 16 vCPUs (Intel Xeon).", "a search for a fragment's poses among spectators with the learned potential PET-MAD (170 atoms): 1,203 s on 16 vCPUs (AMD EPYC).", "rev-vdW-DF2 search for a saddle and its ends in our DFT code, with the learned potential PET-MAD choosing the steps (170 atoms): 4,398 s on 16 vCPUs (Intel Xeon).", "r²SCAN+rVV10 single point on a slab in our DFT code, with a search for lower electronic states, 2 runs (165 to 170 atoms): 395 to 742 s each on 16 vCPUs (AMD EPYC, Intel Xeon).", "optB88-vdW single point on a slab in our DFT code, with a search for lower electronic states, 2 runs (165 to 170 atoms): 149 to 169 s each on 16 vCPUs (AMD EPYC, Intel Xeon).", "RPBE single point on a slab in our DFT code, with a search for lower electronic states, 2 runs (165 to 170 atoms): 126 to 180 s each on 16 vCPUs (AMD EPYC, Intel Xeon).", "rev-vdW-DF2 force constants of an adsorbate by finite differences in our DFT code (170 atoms): 2,044 s on 16 vCPUs (Intel Xeon)."]}